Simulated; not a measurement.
{"material": "HfO2 with Lu on 12.5% of the cation sites and Ta on 12.5% of the cation sites, stress-free", "series": ["Fluorite oxides with 4 Lu on cation sites and 4 Ta on cation sites, in a cell of 32 formula units, stress-free: the host changes", "HfO2 with 4 X on cation sites and 4 Ta on cation sites, in a cell of 32 formula units, stress-free: the element X changes", "HfO2 with n Lu on cation sites and n Ta on cation sites, in a cell of 32 formula units, stress-free: the number n changes"], "method": "Plane-wave PAW DFT in our DFT code, with static nuclei, in a neutral periodic cell of 32 formula units, Hf24Lu4Ta4O64. Structures were searched with the learned potential PET-MAD, which also proposed the steps, and relaxed on r²SCAN+rVV10's forces at the k-point (¼, ¼, ¼). Values in r²SCAN, PBEsol and LDA are each relaxed again in that functional, on its own lattice, and HSE06's are single points on the r²SCAN+rVV10 structures. Energies, gaps and charges are taken on four k-points that include Γ, after a search for lower electronic states, which also tries spin in the main method, and in the others if the gap is narrow. A gap is between the last filled and the first empty level there, a defect's included. The smooth cutoff is centred at 570 eV, or 510 eV in HSE06. The cell's edges are free and its angles held. The polar phase's long axis is a, its polar and spacer layers alternate along b, and its polar axis is c. Space groups are those of the pure oxides. The starting state was tested for a plateau by relaxing its atoms further, towards 0.001 eV/Å, and then its cell if they moved, and any fall of over 0.5 meV per formula unit was kept. The reversed states and any minimum on a route weren't tested so. The cations are in one fixed quasi-random arrangement. Coordinations are Hoppe's effective ones, with their weighted bond lengths. The dopants' and vacancies' sites aren't searched again in the reversed state, so it can differ in energy. Uniform reversal is a climbing elastic band on which the rows of anions along c are held in step, as is the ions' net shift along a and b. The atoms are otherwise free. A barrier is its top over the starting state. That top wasn't tested for a second unstable direction, so a lower way may lie beside it. The polarisation is half the charge that a reversal moves along c, by Berry phases. Those phases, and the images' and the reversed state's energies, are at (¼, ¼, ¼). The steepest slope is the field along c at which the band's own path would run downhill throughout. Nothing is relaxed in a field, so it only estimates the intrinsic coercive field. Real films switch by nuclei and moving walls, at lower fields. The free path holds no atoms, and its barrier depends on the cell's size. It was searched with PET-MAD, on which its way between the saddles rests. The other methods have only the saddle that is highest in the main one.", "known_errors": ["The checks against measurements give mean differences, for r²SCAN+rVV10 unless another method is named. Our marks were set beforehand. A value's is in brackets, and changes between compositions or stresses have to be within 50% of their size, with 80% going the right way.", "The polarisation by the tetragonal route, against spontaneous ones inferred from Y-doped HfO2 films: 12% off on 3 values (mark 20%). This met our marks.", "That polarisation, against √3 times the remanent one of (111) HfO2 films with Ce, Y or Zr: 2.1 times as large on 5 values (mark 20%); the changes are 46% off; 2 of 2 go the right way. This missed our marks. A remanent value counts only the part of a film that is polar and switches.", "The steepest slope of a uniform reversal's energy against its polarisation, on the route where it's least, against the coercive fields along c of (111) HfO2 films with Ce, Y or Zr: 7.7 times as large on 5 values (mark 50%). This missed our marks. Films switch by nuclei and moving walls.", "Barriers have no measured values. Other dopants weren't checked, nor the effects of vacancies or strain.", "VASP's r²SCAN+rVV10 differs by 4% on 22 barriers (of 74 meV per formula unit on average).", "In undoped crystals, on 24 barriers (of 106 meV per formula unit on average), the differences from the RPA are 5% for r²SCAN+rVV10, 7% for r²SCAN, 5% for PBEsol, 9% for LDA and 12% for HSE06.", "The free path is searched twice, the second time harder, and the lower sound one is kept. ", "Our DFT code warns that the Berry phases' mesh is coarse, but 2×2×4 k-points changed 15 polarisations by 0.3% at most.", "Another quasi-random arrangement of the dopants changed 48 uniform barriers by 11% on average, and 37 meV per formula unit at most."], "starting_state": {"r²SCAN+rVV10": {"a_b_c_A": [5.235, 5.025, 5.053], "volume_per_cation_site_A3": 33.24, "by_element": {"Lu": {"coordination": 6.7, "bond_A": 2.222, "bader_charge_e": 2.22}, "Hf": {"coordination": 6.7, "bond_A": 2.131, "bader_charge_e": 2.73}, "Ta": {"coordination": 6.5, "bond_A": 2.041, "bader_charge_e": 3.04}, "O": {"coordination": 3.3, "bond_A": 2.124, "bader_charge_e": -1.35}}, "mean_anion_shifts_from_fluorite_A": {"tetragonal_along_a": 0.352, "polar_along_c": 0.286, "antipolar_along_c": 0.284}}, "gap_eV": {"r²SCAN+rVV10": 4.01, "HSE06": 5.22}}, "uniform_reversal": {"by the tetragonal structure": {"motion": "The threefold oxygens go back through their fluorite sites, and the same layers end polar.", "barrier_meV_per_formula_unit": {"r²SCAN+rVV10": 69.8, "r²SCAN": 66.9, "PBEsol": 66.2, "LDA": 67.0, "HSE06": 62.7}, "polarisation_uC_per_cm2": {"r²SCAN+rVV10": 54.1, "r²SCAN": 51.9, "PBEsol": 54.3, "LDA": 56.9}, "steepest_slope_as_a_field_there_and_back_MV_per_cm": {"r²SCAN+rVV10": [15.5, 16.6], "r²SCAN": [14.3, 15.8], "PBEsol": [15.7, 16.7], "LDA": [16.1, 17.1]}, "reversed_state's_energy_meV_per_formula_unit": {"r²SCAN+rVV10": -1.4, "r²SCAN": -1.5, "PBEsol": -1.3, "LDA": -1.2}, "r²SCAN+rVV10": {"band": "It began as a straight one by the undistorted tetragonal structure, since a band by way of the relaxed tetragonal minimum was higher.", "anions'_mean_travel_against_the_cations_A": 0.573, "effective_charge_of_an_anion_over_that_travel_e": -1.96, "images": {"charge_switched_uC_per_cm2": [0.0, 7.1, 14.0, 21.0, 28.3, 35.3, 55.6, 73.1, 79.9, 87.2, 94.3, 101.1, 108.1], "energy_meV_per_formula_unit": [0.0, 8.7, 28.7, 50.3, 64.7, 68.4, 61.6, 69.8, 66.6, 51.6, 28.3, 7.3, -1.4], "largest_force_left_eV_per_A": 0.04}}, "top": {"r²SCAN+rVV10": {"a_b_c_A": [5.212, 5.065, 5.056], "volume_per_cation_site_A3": 33.37, "by_element": {"Lu": {"coordination": 6.9, "bond_A": 2.243, "bader_charge_e": 2.23}, "Hf": {"coordination": 6.4, "bond_A": 2.128, "bader_charge_e": 2.74}, "Ta": {"coordination": 5.2, "bond_A": 1.981, "bader_charge_e": 3.02}, "O": {"coordination": 3.1, "bond_A": 2.116, "bader_charge_e": -1.35}}, "mean_anion_shifts_from_fluorite_A": {"tetragonal_along_a": 0.289, "polar_along_c": -0.091, "antipolar_along_c": -0.064}}, "gap_eV": {"r²SCAN+rVV10": 4.16, "HSE06": 5.44}}}, "with the layers changing roles": {"motion": "The spacer layers turn polar as the polar ones turn into spacers. Halfway is the Pbcn structure, or the tetragonal one where the antipolar shift vanishes.", "barrier_meV_per_formula_unit": {"r²SCAN+rVV10": 74.3, "r²SCAN": 47.2, "PBEsol": 72.4, "LDA": 117.2, "HSE06": 34.0}, "HSE06_along_the_band": {"about": "The r²SCAN+rVV10 top is image 4, where the start is 0. HSE06 was run on each inner image whose r²SCAN+rVV10 energy over the start is positive and exceeds 80% of HSE06's at that top, and its highest counts as its top. Its own path wasn't relaxed.", "energy_by_image_meV_per_formula_unit": {"2": 23.1, "3": 34.0, "4": 29.7, "5": 3.4, "6": -21.2, "7": -2.5, "8": 21.5, "9": 27.4, "10": 19.8}}, "another_way": "In r²SCAN+rVV10 this band keeps an antipolar shift halfway, as the Pbcn structure does. A second band to the same state, begun by the tetragonal structure, has a barrier of 68.1 meV per formula unit. So this route's other values aren't for the lowest way to that state.", "polarisation_uC_per_cm2": {"r²SCAN+rVV10": 53.7, "r²SCAN": 51.5, "PBEsol": 54.0, "LDA": 56.7}, "steepest_slope_as_a_field_there_and_back_MV_per_cm": {"r²SCAN+rVV10": [14.1, 13.9], "r²SCAN": [14.9, 20.4], "PBEsol": [13.6, 15.3], "LDA": [18.2, 18.1]}, "reversed_state's_energy_meV_per_formula_unit": {"r²SCAN+rVV10": -4.8, "r²SCAN": -4.9, "PBEsol": -4.3, "LDA": -4.0}, "antipolar_shift_near_halfway_A": {"r²SCAN+rVV10": 0.4, "r²SCAN": 0.4, "PBEsol": 0.4, "LDA": 0.39}, "r²SCAN+rVV10": {"anions'_mean_travel_against_the_cations_A": 0.572, "effective_charge_of_an_anion_over_that_travel_e": -1.95, "images": {"charge_switched_uC_per_cm2": [0.0, 9.5, 19.7, 29.2, 38.5, 47.5, 52.8, 58.5, 67.7, 76.0, 86.1, 97.2, 107.4], "energy_meV_per_formula_unit": [0.0, 13.7, 42.9, 65.7, 74.5, 63.3, 49.8, 59.1, 68.2, 62.1, 41.6, 10.3, -4.8], "largest_force_left_eV_per_A": 0.05}}, "top": {"r²SCAN+rVV10": {"a_b_c_A": [5.511, 5.0, 5.127], "volume_per_cation_site_A3": 35.32, "by_element": {"Lu": {"coordination": 5.9, "bond_A": 2.193, "bader_charge_e": 2.23}, "Hf": {"coordination": 5.8, "bond_A": 2.088, "bader_charge_e": 2.74}, "Ta": {"coordination": 5.5, "bond_A": 1.98, "bader_charge_e": 3.04}, "O": {"coordination": 2.8, "bond_A": 2.08, "bader_charge_e": -1.35}}, "mean_anion_shifts_from_fluorite_A": {"tetragonal_along_a": 0.481, "polar_along_c": 0.09, "antipolar_along_c": 0.314}}, "gap_eV": {"r²SCAN+rVV10": 4.5, "HSE06": 5.74}}}, "across the cation planes": {"motion": "The threefold oxygens go on through a plane of cations, by the Pbcm structure. That moves charge the opposite way to the other two routes.", "barrier_meV_per_formula_unit": {"r²SCAN+rVV10": 157.4, "r²SCAN": 169.0, "PBEsol": 158.7, "LDA": 157.5, "HSE06": 185.0}, "polarisation_uC_per_cm2": {"r²SCAN+rVV10": 67.8, "r²SCAN": 69.2, "PBEsol": 67.5, "LDA": 67.1}, "steepest_slope_as_a_field_there_and_back_MV_per_cm": {"r²SCAN+rVV10": [17.8, 18.3], "r²SCAN": [18.7, 19.2], "PBEsol": [18.5, 19.2], "LDA": [18.8, 19.7]}, "reversed_state's_energy_meV_per_formula_unit": {"r²SCAN+rVV10": 0.0, "r²SCAN": 0.0, "PBEsol": 0.0, "LDA": -0.1}, "r²SCAN+rVV10": {"anions'_mean_travel_against_the_cations_A": 0.691, "effective_charge_of_an_anion_over_that_travel_e": -2.03, "images": {"charge_switched_uC_per_cm2": [0.0, 8.2, 19.1, 33.2, 49.6, 67.5, 85.9, 102.2, 116.1, 127.3, 135.6], "energy_meV_per_formula_unit": [0.0, 10.5, 44.6, 96.0, 141.0, 157.2, 140.8, 97.3, 45.8, 10.5, 0.0], "largest_force_left_eV_per_A": 0.04}}, "top": {"r²SCAN+rVV10": {"a_b_c_A": [5.257, 4.975, 4.978], "volume_per_cation_site_A3": 32.54, "by_element": {"Lu": {"coordination": 6.5, "bond_A": 2.231, "bader_charge_e": 2.21}, "Hf": {"coordination": 6.2, "bond_A": 2.116, "bader_charge_e": 2.72}, "Ta": {"coordination": 6.0, "bond_A": 2.013, "bader_charge_e": 3.01}, "O": {"coordination": 3.0, "bond_A": 2.097, "bader_charge_e": -1.35}}, "mean_anion_shifts_from_fluorite_A": {"tetragonal_along_a": 0.367, "polar_along_c": 0.62, "antipolar_along_c": 0.62}}, "gap_eV": {"r²SCAN+rVV10": 3.98, "HSE06": 5.1}}}}, "easiest_uniform_route": {"r²SCAN+rVV10": "with the layers changing roles or by the tetragonal structure (within 2 meV)", "r²SCAN": "with the layers changing roles", "note": "r²SCAN+rVV10 counts the second band with the layers changing roles. The other methods have only the first bands."}, "lowest_free_path_found": {"search": "PET-MAD relaxed 14 paths, towards 3 reversed states. The one that was kept, by its r²SCAN+rVV10 top, began as the route across the cation planes, taken by single rows of oxygen. It has 5 high summits in PET-MAD, of which r²SCAN+rVV10 refined 1. No path began from the second, lower band with the layers changing roles, which might have led to a lower one.", "barrier_meV_per_formula_unit": {"r²SCAN+rVV10": 51.2, "PBEsol": 50.9, "LDA": 51.2}, "PET-MAD": {"deepest_well_on_the_way_under_both_polar_states_meV_per_formula_unit": 12}, "r²SCAN+rVV10": {"barrier_eV_per_cell": 1.64, "barrier_over_the_lowest_uniform_one": 0.75, "rows_of_oxygen_at_the_top": {"under a fifth of the way": 0, "on their way": 2, "over four fifths of the way": 6}}, "top": {"r²SCAN+rVV10": {"a_b_c_A": [5.227, 4.999, 5.054], "volume_per_cation_site_A3": 33.02, "by_element": {"Lu": {"coordination": 6.8, "bond_A": 2.227, "bader_charge_e": 2.22}, "Hf": {"coordination": 6.7, "bond_A": 2.13, "bader_charge_e": 2.73}, "Ta": {"coordination": 6.4, "bond_A": 2.034, "bader_charge_e": 3.03}, "O": {"coordination": 3.3, "bond_A": 2.119, "bader_charge_e": -1.35}}, "mean_anion_shifts_from_fluorite_A": {"tetragonal_along_a": 0.315, "polar_along_c": 0.845, "antipolar_along_c": 0.841}}, "gap_eV": {"r²SCAN+rVV10": 3.99, "HSE06": 5.18}}}, "changes": {"from": "HfO2, stress-free", "the barrier to uniform reversal by the tetragonal structure, in meV per formula unit": {"r²SCAN+rVV10": -15.8, "r²SCAN": -17.7, "PBEsol": -13.6, "LDA": -11.9, "HSE06": -17.5, "methods_agree_on_the_sign": "yes"}, "the barrier to uniform reversal with the layers changing roles, in meV per formula unit": {"r²SCAN+rVV10": -18.5, "r²SCAN": -18.3, "PBEsol": -17.9, "LDA": -17.4, "HSE06": -18.0, "methods_agree_on_the_sign": "yes"}, "the barrier to uniform reversal across the cation planes, in meV per formula unit": {"r²SCAN+rVV10": -10.3, "r²SCAN": -13.0, "PBEsol": -11.8, "LDA": -8.7, "HSE06": -15.1, "methods_agree_on_the_sign": "yes"}, "the barrier on the lowest free path found, in meV per formula unit": {"r²SCAN+rVV10": -9.7, "PBEsol": -9.1, "LDA": -8.5, "methods_agree_on_the_sign": "yes"}, "the polarisation that reverses by the tetragonal structure, in μC/cm²": {"r²SCAN+rVV10": 0.2, "r²SCAN": -0.3, "PBEsol": -0.1, "LDA": 0.0, "methods_agree_on_the_sign": "too close to tell"}, "the polarisation that reverses across the cation planes, in μC/cm²": {"r²SCAN+rVV10": -0.4, "r²SCAN": -0.1, "PBEsol": -0.2, "LDA": -0.3, "methods_agree_on_the_sign": "too close to tell"}}, "r²SCAN+rVV10_structure_at_the_top_by_the_tetragonal_structure": {"cell_A": [[10.424, 0.0, 0.0], [0.0, 10.131, 0.0], [0.0, 0.0, 10.112]], "fractional_positions": {"Lu": "0.9958 0.9989 0.0248; 0.4995 0.2471 0.2721; 0.5029 0.5011 0.5249; 0.7496 0.7517 0.0196", "Hf": "0.9934 0.0041 0.5233; 0.9987 0.2453 0.2745; 0.0099 0.2471 0.7766; 0.9987 0.4962 0.0259; 0.0011 0.5051 0.5232; 0.0024 0.7549 0.2727; 0.0100 0.7461 0.7774; 0.2567 0.9988 0.2697; 0.2519 0.0043 0.7755; 0.2425 0.2417 0.0276; 0.2464 0.2470 0.5239; 0.2585 0.4998 0.7755; 0.2466 0.7429 0.0283; 0.2432 0.7568 0.5239; 0.4990 0.0035 0.0234; 0.4962 0.0012 0.5215; 0.5005 0.2480 0.7708; 0.4986 0.5000 0.0249; 0.5062 0.7525 0.2735; 0.7553 0.0017 0.2724; 0.7584 0.0048 0.7794; 0.7431 0.2463 0.0282; 0.7415 0.2398 0.5277; 0.7464 0.7534 0.5224", "Ta": "0.2620 0.5017 0.2834; 0.5019 0.7499 0.7793; 0.7583 0.5069 0.2784; 0.7622 0.4981 0.7714", "O": "0.1442 0.1143 0.1510; 0.1007 0.1314 0.4011; 0.1475 0.1173 0.6442; 0.1119 0.1235 0.8932; 0.0842 0.3509 0.1284; 0.1591 0.3788 0.3830; 0.0945 0.3654 0.6335; 0.1607 0.3686 0.8872; 0.1612 0.5995 0.1478; 0.1037 0.6251 0.3946; 0.1559 0.6184 0.6463; 0.1032 0.6197 0.9028; 0.1071 0.8519 0.1383; 0.1508 0.8776 0.3901; 0.0883 0.8643 0.6345; 0.1602 0.8631 0.8841; 0.3890 0.1255 0.1420; 0.3501 0.1223 0.4014; 0.3973 0.1330 0.6459; 0.3562 0.1252 0.8976; 0.3329 0.3911 0.1367; 0.3966 0.3909 0.3809; 0.3456 0.3812 0.6397; 0.4115 0.3835 0.8858; 0.4048 0.6293 0.1489; 0.3468 0.6336 0.3925; 0.4051 0.6428 0.6543; 0.3539 0.6303 0.8968; 0.3510 0.8805 0.1336; 0.4031 0.8785 0.3866; 0.3381 0.8928 0.6318; 0.4076 0.8774 0.8800; 0.6450 0.1067 0.1409; 0.6080 0.1276 0.4052; 0.6452 0.1041 0.6461; 0.6052 0.1337 0.8985; 0.5887 0.3532 0.1173; 0.6671 0.3799 0.3835; 0.6036 0.3526 0.6382; 0.6669 0.3851 0.8839; 0.6553 0.6001 0.1483; 0.6112 0.6308 0.3925; 0.6645 0.6111 0.6532; 0.5950 0.6302 0.8931; 0.5964 0.8620 0.1351; 0.6515 0.8778 0.3910; 0.5803 0.8442 0.6304; 0.6447 0.8775 0.8772; 0.8852 0.1405 0.1507; 0.8543 0.1249 0.3996; 0.8968 0.1418 0.6454; 0.8556 0.1315 0.8971; 0.8338 0.3917 0.1414; 0.9110 0.3866 0.3849; 0.8446 0.3942 0.6370; 0.9102 0.3789 0.8866; 0.9076 0.6239 0.1535; 0.8505 0.6243 0.3976; 0.9065 0.6401 0.6411; 0.8533 0.6145 0.8889; 0.8552 0.8815 0.1484; 0.9021 0.8748 0.3930; 0.8333 0.8991 0.6261; 0.8987 0.8732 0.8772"}}, "run_times": ["tighter r²SCAN+rVV10 relaxations of the phases in our DFT code, 15 runs (96 atoms): 56 to 227 s each on 8 vCPUs (AMD EPYC, Intel Xeon).", "one route's r²SCAN+rVV10 relaxations and elastic bands in our DFT code, with starts and steps from PET-MAD, 5 runs (96 atoms): 839 to 1,524 s each on 8 vCPUs (AMD EPYC, Intel Xeon).", "a search for paths with PET-MAD, and its r²SCAN+rVV10 saddles in our DFT code, 2 runs (96 atoms): 1,114 to 1,977 s each on 16 vCPUs (AMD EPYC).", "r²SCAN+rVV10 single points in our DFT code, with a search for lower electronic states and Bader charges (96 atoms): 1,012 s on 16 vCPUs (AMD EPYC).", "the phases, bands and saddle relaxed again in r²SCAN, in our DFT code, with steps from PET-MAD (96 atoms): 2,485 s on 8 vCPUs (AMD EPYC).", "tighter r²SCAN relaxations of the phases in our DFT code (96 atoms): 312 s on 8 vCPUs (AMD EPYC).", "r²SCAN single points in our DFT code, with a search for lower electronic states (96 atoms): 645 s on 16 vCPUs (AMD EPYC).", "the phases, bands and saddle relaxed again in PBEsol, in our DFT code, with steps from PET-MAD (96 atoms): 2,067 s on 8 vCPUs (AMD EPYC).", "tighter PBEsol relaxations of the phases in our DFT code (96 atoms): 525 s on 8 vCPUs (Intel Xeon).", "PBEsol single points in our DFT code, with a search for lower electronic states (96 atoms): 148 s on 16 vCPUs (AMD EPYC).", "the phases, bands and saddle relaxed again in LDA, in our DFT code, with steps from PET-MAD (96 atoms): 2,401 s on 8 vCPUs (AMD EPYC).", "tighter LDA relaxations of the phases in our DFT code (96 atoms): 259 s on 8 vCPUs (AMD EPYC).", "LDA single points in our DFT code, with a search for lower electronic states (96 atoms): 150 s on 16 vCPUs (AMD EPYC).", "HSE06 single points in our DFT code, with a search for lower electronic states (96 atoms): 92 s on one H200.", "r²SCAN+rVV10 single points in our DFT code, with a search for lower electronic states and Berry phases (96 atoms): 1,567 s on 16 vCPUs (AMD EPYC).", "r²SCAN single points in our DFT code, with a search for lower electronic states and Berry phases (96 atoms): 1,609 s on 16 vCPUs (AMD EPYC).", "PBEsol single points in our DFT code, with a search for lower electronic states and Berry phases (96 atoms): 417 s on 16 vCPUs (AMD EPYC).", "LDA single points in our DFT code, with a search for lower electronic states and Berry phases (96 atoms): 281 s on 16 vCPUs (AMD EPYC).", "r²SCAN+rVV10 single points in our DFT code, with a search for lower electronic states, 3 runs (96 atoms): 211 to 246 s each on 16 vCPUs (AMD EPYC, Intel Xeon).", "HSE06 single points in our DFT code, with a search for lower electronic states (96 atoms): 84 s on one H100."]}